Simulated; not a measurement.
{"formula": "Na2MgSi5O12", "space_group": "P2/c", "property": "point defect", "of": {"defect": "Ca on Na's site", "site": ["Na", "2f", 0.5, 0.4571, 0.25]}, "method": {"name": "HSE06 supercell at one k-point, with the atoms held where r²SCAN left them after a search in PBEsol, and corrected for its size", "program": "VASP 6.6.1, with our DFT code for the band gap and the permittivities, and pydefect 0.10.1 for the correction"}, "notes": ["Charges from +1 to −1 were calculated, in a supercell of 120 atoms whose images lie 10.1 Å apart. There, at one mean-value k-point, away from Γ, VASP relaxed twelve defect structures with PBEsol, and then, with r²SCAN, the best at each charge that the defect held. A relaxation stops, often at its first step in the second functional, once it is predicted to gain under 4 meV more in the first or 8 meV in the second, and that gain is counted. One that runs out of steps may have up to 50 meV left. The size correction (after Kumagai and Oba) uses a static permittivity of 6.5 to 7.7 by axis. Of two sites it is on the one that is lowest at a charge of +1, by 0.33 eV in PBEsol. Its other charges were started only there, and on another site its levels may differ.", "This Ca has its usual valence at a charge of +1, so at −1 the last electrons may be trapped on the host's atoms beside it. Only the nearest neighbours are listed, so longer bonds may be left out.", "The remaining notes are on the crystal's structure and ground state.", "The gap in r²SCAN is typically 20 to 30% too narrow, by our tests."], "caution": "Some of these results are doubtful; see the notes after them.", "values": {"host_band_gap_eV": 7.0, "stable_charges": null, "transition_levels": [{"charges": "+1/-1", "above_valence_band_eV": null, "below_conduction_band_eV": null}]}, "structure": {"cell": {"a": 5.272, "b": 8.629, "c": 9.236, "beta": 104.62}, "sites": [["Na", "2e", 0, 0.052, 0.25], ["Na", "2f", 0.5, 0.4571, 0.25], ["Mg", "2e", 0, 0.6553, 0.25], ["Si", "2f", 0.5, 0.8469, 0.25], ["Si", "4g", 0.1989, 0.3351, 0.4628], ["Si", "4g", 0.3182, 0.1515, 0.0448], ["O", "4g", 0.0854, 0.2472, 0.0924], ["O", "4g", 0.1929, 0.4942, 0.9018], ["O", "4g", 0.2606, 0.1558, 0.8621], ["O", "4g", 0.3004, 0.307, 0.6439], ["O", "4g", 0.3168, 0.0151, 0.6243], ["O", "4g", 0.3994, 0.2336, 0.3872]], "relaxed_in": "r²SCAN", "starting_structure": "a measured one from the Crystallography Open Database"}, "ground_state": {"method": "r²SCAN", "program": "our DFT code", "energy_above_hull_meV_per_atom": 13, "magnetic_order": "none"}, "notes_on_the_results": {"notes": ["VASP then ran HSE06 on two of the defect's structures and on the perfect cell, with the atoms held. Those are the states that were stable in r²SCAN or might become so, and the hybrid hasn't tested any other charge. The valence-band top is the perfect cell's highest level, moved by r²SCAN's step from its k-point to the true top, and the gap of 7.0 eV is HSE06's by our DFT code.", "As the Fermi level rises through the gap, the defect's charge seems to go from +1 to −1. (+1/−1) isn't settled: at a charge of 0, the search for a trapped electron found only one that has at most a quarter of its orbital on any one atom, and whose depth this method can't give. Such a carrier can still be a small polaron that one atom shares with its neighbours. By r²SCAN or r²SCAN+rVV10, with the self-interaction taken out, most that we examined had over two thirds of their orbital on seven atoms. Whatever that state's energy, the charges +1 and −1 cross 5.91 eV above the valence-band top and 1.09 eV below the conduction-band bottom, so the donor level is at least that deep. The charge of −1 may not be stable at all, since the state at a charge of 0 may lie lower.", "Counting from the valence-band top, the study from r²SCAN's energies, in the same gap, has (+1/−1) unsettled at 5.97 eV.", "At a charge of +1, it has 7 O at 2.35 to 2.85 Å, where Na had 7 O at 2.39 to 2.93 Å. At a charge of −1, it has 8 O at 2.33 to 2.82 Å, where Na had 6 O at 2.39 to 2.44 Å, and lies 0.6 Å off the site.", "At a charge of −1 the extra electrons spread widely from each of the search's usual starting structures that settled in PBEsol, whose conduction band lies too low. So four distorted starting structures were relaxed again at a k-point where that band lies 0.71 eV higher. The lowest structure that kept those electrons localised was relaxed in r²SCAN at the usual k-point, and kept them there too.", "HSE06 often makes so wide a gap too narrow, by a few tenths of an eV or, in the widest, by over 2 eV, so levels may lie further from one edge or both than is given, and one just inside the true gap may be missed."], "on_the_method": {"known_error": "Twenty donors' levels were 0.13 eV from measured ones on average, but the eight deeper than 0.1 eV were 0.3 off and the worst 1.2."}}, "run_times": {"this_property": ["Our DFT code, r²SCAN single point (40 atoms, 24 k-points): 16 s on 4 vCPUs (AMD EPYC).", "Our DFT code, HSE06 single point with band energies (40 atoms, 16 k-points, bands at 1 k-point): 2.4 min on 16 vCPUs (Intel Xeon).", "Our DFT code, r²SCAN single point with band energies (40 atoms, 54 k-points, bands at 4 k-points): 10 s on 16 vCPUs (Intel Xeon).", "Our DFT code, r²SCAN DFPT Γ-point phonons, permittivity and Born charges with their ground state (40 atoms, 24 k-points, further k-points of its own for the field's response): 1.7 min on 16 vCPUs (AMD EPYC).", "pydefect, finite-size charge corrections, 20 runs: 2 to 9 s each on 4 vCPUs (AMD EPYC), summing to 73 s.", "Its runs, timed or not, include those on the perfect crystal, and the semilocal search for the defect's structures."]}}